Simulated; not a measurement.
{"formula": "K2MnU3O11", "space_group": "R-3c", "property": "phonon spectrum", "method": {"name": "harmonic phonons by finite displacements in r²SCAN+U", "program": "The DFT code for the forces and phonopy 4.13 for the interpolation, with our own scripts for the force constants and sums", "known_error": "In our tests of r²SCAN on magnetic insulators, mostly with a U, the highest optical frequency at Γ, without any longitudinal shift, was typically 1% from the measured one and at worst 35% (17 crystals), and the entropy, which lacks the spins' part, up to 22% too low (4)."}, "notes": ["The force constants are from frozen waves at 4 distinct wavevectors, on a superlattice that is at least 13 Å across.", "The LO–TO splitting is from Born charges and ε∞ found by perturbation theory with PBEsol+U, on the crystal as relaxed in PBEsol+U, with a U of 3.9 eV on Mn, so the longitudinal modes and the highest frequency are less sure than the rest.", "The sums over the modes are given whether or not the crystal survives to each temperature, and leave out anharmonicity, thermal expansion and the spins' part.", "An instability between the calculated wavevectors could be missed, as could a weak one to a uniform strain.", "The Debye temperature is that of a Debye spectrum with the same mean frequency, and can lie far from the usual one, which rests on the sound waves.", "The dispersion's lines are in the reciprocal axes of the conventional cell, and run from Γ up to the wave that doubles the primitive cell. A point with * is interpolated, which is least sure for the lowest branches, and can make a real mode imaginary. At ζ = 0 the longitudinal modes have their shift for that direction. Only the lowest and the highest modes are listed, and … stands for the rest.", "Wavevectors q are in the reciprocal axes of the conventional cell.", "The vibrations are calculated without spin–orbit coupling, which can shift them with such heavy atoms.", "The remaining notes are on the crystal's structure and ground state.", "In our tests on oxides of divalent Mn or Ni, the gap in r²SCAN with a U was mostly too narrow, by up to 1.8 eV.", "With spin–orbit coupling a gap in r²SCAN+U is usually too narrow, so it needn't be nearer the real one than the gap without.", "r²SCAN+U can choose the wrong magnetic order, or give one to a crystal that really has none."], "caution": "The crystal's structure or ground state is in some doubt; see the notes after the results.", "values": {"has_imaginary_modes": false, "highest_frequency_cm-1": 815, "optical_frequencies_at_gamma_cm-1": [48, 48, 77, 99, 99, 101, 101, 105, 110, 110, 112, 114, 114, 118, 118, 118, 123, 123, 124, 131, 131, 143, 143, 146, 147, 151, 151, 155, 157, 162, 162, 174, 178, 178, 179, 179, 190, 196, 201, 207, 220, 220, 220, 223, 223, 250, 250, 257, 257, 265, 265, 269, 270, 273, 273, 293, 294, 301, 301, 305, 305, 305, 307, 307, 309, 309, 313, 313, 322, 348, 358, 363, 372, 383, 383, 386, 386, 430, 430, 478, 478, 478, 478, 491, 491, 536, 536, 650, 650, 651, 693, 693, 716, 727, 727, 729, 733, 733, 815], "frequencies_at_zone_boundary_cm-1": {"q = (0, 0, 3/2)": [32, 32, 32, 32, 54, 54, 103, 103, 103, 103, 107, 107, 110, 110, 110, 110, 120, 120, 120, 120, 123, 123, 138, 138, 138, 138, 144, 144, 157, 157, 157, 157, 166, 166, 178, 178, 178, 178, 183, 183, 205, 205, 221, 221, 221, 221, 223, 223, 253, 253, 253, 253, 269, 269, 270, 270, 270, 270, 295, 295, 303, 303, 303, 303, 306, 306, 308, 308, 308, 308, 320, 320, 351, 351, 369, 369, 385, 385, 385, 385, 430, 430, 478, 478, 478, 478, 511, 511, 511, 511, 673, 673, 673, 673, 722, 722, 731, 731, 731, 731, 810, 810], "q = (0, 1/2, 1)": [59, 60, 69, 69, 71, 77, 78, 80, 85, 92, 97, 106, 112, 114, 115, 116, 118, 122, 123, 124, 125, 126, 136, 137, 140, 140, 142, 146, 148, 151, 157, 162, 163, 168, 170, 171, 177, 177, 189, 194, 195, 205, 222, 226, 226, 229, 229, 232, 236, 239, 252, 257, 258, 263, 271, 271, 273, 278, 279, 282, 292, 298, 304, 304, 307, 309, 315, 319, 320, 324, 329, 330, 357, 363, 363, 363, 369, 377, 417, 429, 460, 463, 492, 499, 499, 500, 504, 516, 536, 545, 651, 674, 686, 690, 699, 707, 720, 720, 727, 740, 747, 764], "q = (1/2, 0, 1/2)": [64, 64, 67, 67, 74, 74, 77, 77, 91, 91, 99, 99, 114, 114, 115, 115, 120, 120, 124, 124, 128, 128, 132, 132, 134, 134, 147, 147, 154, 154, 160, 160, 164, 164, 170, 170, 176, 176, 190, 190, 201, 201, 225, 225, 227, 227, 229, 229, 239, 239, 256, 256, 260, 260, 269, 269, 276, 276, 282, 282, 299, 299, 300, 300, 307, 307, 316, 316, 324, 324, 330, 330, 359, 359, 363, 363, 374, 374, 419, 419, 461, 461, 492, 492, 500, 500, 511, 511, 563, 563, 656, 656, 674, 674, 697, 697, 725, 725, 739, 739, 758, 758]}, "dispersion_cm-1": {"(ζ, 0, 0)": {"ζ = 0": [0, 0, 0, 48, 48, 77, 99, 99, 101, 101, 105, 110, 111, 112, 114, 118, 118, 119, 119, 123, "…", 727, 727, 729, 733, 739, 815], "ζ = 3/4*": [43, 44, 55, 56, 74, 78, 89, 92, 93, 99, 100, 105, 109, 111, 112, "…", 731, 740, 741, 751, 783], "ζ = 3/2": [59, 60, 69, 69, 71, 77, 78, 80, 85, 92, 97, 106, 112, 114, 115, "…", 720, 727, 740, 747, 764]}, "(ζ, ζ, 0)": {"ζ = 0": [0, 0, 0, 48, 48, 77, 99, 99, 101, 101, 105, 110, 111, 112, 114, 118, 118, 119, 119, 123, "…", 727, 727, 729, 733, 739, 815], "ζ = 1/3*": [61, 63, 64, 66, 72, 74, 75, 79, 84, 85, 91, 91, 113, 116, 116, "…", 729, 730, 731, 754, 755], "ζ = 1/2": [59, 60, 69, 69, 71, 77, 78, 80, 85, 92, 97, 106, 112, 114, 115, "…", 720, 727, 740, 747, 764]}, "(0, 0, ζ)": {"ζ = 0": [0, 0, 0, 48, 48, 77, 99, 99, 101, 101, 105, 110, 110, 112, 114, 114, 119, 119, 119, 123, 123, 124, 131, 131, 143, 143, "…", 727, 727, 729, 733, 733, 795, 815], "ζ = 3/4*": [17, 17, 29, 44, 44, 71, 101, 101, 102, 102, 105, 110, 110, 110, 113, 113, 118, 118, 121, 123, 123, 124, 133, 133, "…", 726, 729, 729, 733, 733, 801, 815], "ζ = 3/2": [32, 32, 32, 32, 54, 54, 103, 103, 103, 103, 107, 107, 110, 110, 110, 110, 120, 120, 120, 120, 123, 123, 138, 138, 138, 138, 144, 144, 157, 157, 157, 157, 166, 166, 178, 178, 178, 178, 183, 183, 205, 205, 221, 221, 221, 221, "…", 511, 511, 511, 511, 673, 673, 673, 673, 722, 722, 731, 731, 731, 731, 810, 810]}}, "density_of_states": {"bin_width_cm-1": 50, "percent_of_modes": [1, 9, 16, 14, 8, 12, 10, 6, 2, 5, 4, 1, 0, 5, 5, 1, 0]}, "mean_frequency_cm-1": 296, "mean_frequency_by_element_cm-1": {"K": 132, "Mn": 166, "U": 157, "O": 376}, "debye_temperature_of_the_mean_frequency_K": 568, "widest_gap_cm-1": 64, "branch_groups": [{"branches": 72, "range_cm-1": [0, 338], "kinetic_energy_percent": {"O": 52, "U": 23, "K": 17}}, {"branches": 10, "range_cm-1": [348, 466], "kinetic_energy_percent": {"O": 95}}, {"branches": 8, "range_cm-1": [478, 586], "kinetic_energy_percent": {"O": 98}}, {"branches": 12, "range_cm-1": [650, 815], "kinetic_energy_percent": {"O": 93}}], "zero_point_energy_meV_per_atom": 55.1, "vibrational_free_energy_meV_per_atom": {"50 K": 55, "100 K": 53, "200 K": 40, "298 K": 19, "600 K": -83, "1000 K": -275}, "vibrational_entropy_J_per_K_mol_atoms": {"50 K": 2.0, "100 K": 6.9, "200 K": 16.6, "298 K": 24.1, "600 K": 39.7, "1000 K": 52.0}, "isochoric_heat_capacity_J_per_K_mol_atoms": {"50 K": 4.2, "100 K": 10.4, "200 K": 17.3, "298 K": 20.5, "600 K": 23.6, "1000 K": 24.4}, "isochoric_specific_heat_at_298_K_J_per_g_K": 0.34, "mean_on_site_force_constant_N_per_m": {"K": 43, "Mn": 104, "U": 616, "O": 166}, "rms_displacement_along_one_axis_at_298_K_Å": {"K": 0.116, "Mn": 0.087, "U": 0.064, "O": 0.098}, "rms_displacement_along_one_axis_at_0_K_Å": {"K": 0.059, "Mn": 0.046, "U": 0.026, "O": 0.061}, "rms_displacement_by_axis_at_298_K_Å": {"K": {"c": 0.115, "perpendicular to c": 0.117}, "Mn": {"c": 0.082, "perpendicular to c": 0.09}, "U": {"c": 0.068, "perpendicular to c": 0.061}, "O": {"c": 0.102, "perpendicular to c": 0.095}}}, "structure": {"cell": {"a": 6.841, "c": 36.893}, "sites": [["K", "12c", 0, 0, 0.1715], ["Mn", "6b", 0, 0, 0], ["U", "18e", 0.364, 0, 0.25], ["O", "12c", 0, 0, 0.0948], ["O", "18e", 0.7482, 0, 0.25], ["O", "36f", 0.0185, 0.2796, 0.5323]], "relaxed_in": "r²SCAN+U (U = 1.7 eV on Mn and 1 eV on uranium)", "starting_structure": "a measured one from the Crystallography Open Database"}, "ground_state": {"method": "r²SCAN+U", "program": "dft", "energy_above_hull_meV_per_atom": 0, "magnetic_order": "ferromagnetic"}, "notes_on_the_results": {"notes": ["The optical frequencies at Γ are without the shift of the longitudinal modes, which takes none above the highest.", "The zone's boundary is listed only where a wave doubles the cell. The softest mode there has 74% of its kinetic energy on U and 17% on O, and moves the atoms mostly perpendicular to c.", "The forces are those of its calculated ferromagnetic order at 0 K.", "The remaining notes are on the crystal's structure and ground state.", "The ground state's band edges weren't searched for again with spin–orbit coupling, so its gap with that may be too wide."]}, "run_times": {"this_property": ["r²SCAN+U single point, 84 runs (spin-polarised): from 94 s (34 atoms, 128 k-points) to 91 min (68 atoms, 64 k-points) on 16 vCPUs, summing to 60 h.", "PBEsol+U single point (34 atoms, 25 k-points, spin-polarised): 39 s on 4 vCPUs (AMD EPYC).", "PBEsol+U single point (34 atoms, 100 k-points, spin-polarised): 42 s on 16 vCPUs (AMD EPYC).", "PBEsol+U relaxation (34 atoms, 25 k-points, spin-polarised, 6 steps): 53 s on 16 vCPUs (AMD EPYC).", "PBEsol+U single point with band energies, 2 runs (34 atoms, 100 k-points, spin-polarised): 49 s (bands at 27 k-points) and 70 s (bands at 11 k-points) on 16 vCPUs.", "PBEsol+U DFPT permittivity and Born charges with their ground state (34 atoms, 32 k-points, 256-point k-mesh for the field's response in a reduced basis, spin-polarised): 11 min on 32 vCPUs (AMD EPYC).", "phonopy, phonon spectrum and thermal properties from given force constants (34 atoms): 9 s on 4 vCPUs (AMD EPYC).", "phonopy, phonon density of states from given force constants (34 atoms): 5 s on 4 vCPUs (AMD EPYC).", "phonopy, phonon dispersion from given force constants (34 atoms): 3 s on 4 vCPUs (AMD EPYC).", "Together these used 970 vCPU-hours."]}}